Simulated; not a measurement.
{"formula": "Li3TiV2O6", "space_group": "P-1", "property": "magnetic ordering temperature, exchange couplings and magnons", "method": {"name": "r²SCAN linear response, with a classical Monte Carlo", "program": "The DFT code and UppASD 6.0.2"}, "notes": ["The spins are turned slightly, with all the electrons free to relax, and the energy is mapped on E = −Σ J e·e over pairs of unit vectors, so a positive J favours parallel spins.", "The response leaves out the U with which the crystal was relaxed.", "The Curie–Weiss temperature is much rougher than an ordering temperature, and can have the wrong sign where couplings compete.", "A coupling's neighbours are the number of such pairs that an atom of its first site has, on average.", "With the same couplings, quantum spins S would have mean-field and Curie–Weiss temperatures (S + 1)/S times as large as these classical ones.", "The remaining notes are on the crystal's structure and ground state.", "The crystal's structure is within 0.1 Å of space group C2/m.", "In our tests on oxides, the gap in r²SCAN with a U missed measured ones by 0.5 eV on average, and was about as often too wide as too narrow.", "r²SCAN+U can choose the wrong magnetic order, or give one to a crystal that really has none.", "With a U, an order of the d orbitals can distort a crystal far more than it really does."], "caution": "Some of these results are doubtful; see the notes after them.", "structure": {"cell": {"a": 2.943, "b": 5.972, "c": 6.548, "alpha": 75.39, "beta": 77.04, "gamma": 89.36}, "sites": [["Li", "1a", 0, 0, 0], ["Li", "2i", 0.3283, 0.6672, 0.3393], ["Ti", "1c", 0, 0.5, 0], ["V", "2i", 0.3409, 0.1552, 0.344], ["O", "2i", 0.1451, 0.5889, 0.6838], ["O", "2i", 0.1638, 0.0813, 0.6691], ["O", "2i", 0.4986, 0.2729, 0.0055]], "relaxed_in": "r²SCAN+U (U = 1.4 eV on Ti and 1 eV on V)", "starting_structure": "a calculated one from the Materials Project"}, "values": {"neel_temperature_K": 174, "mean_field_temperature_K": 943, "curie_weiss_temperature_K": -372, "model_keeps_the_order": true, "magnon_bandwidth_meV": 286, "fastest_magnon_speed_km_per_s": 64, "slowest_magnon_speed_km_per_s": 1.9, "mean_spins_with_what_they_induce_μB": {"V": 2.15}, "chief_couplings": [{"pair": "V–V", "distance_Å": 2.72, "neighbours": 1, "spins": "parallel", "J_meV": 68.9}, {"pair": "V–V", "distance_Å": 2.82, "neighbours": 1, "spins": "opposed", "J_meV": -88.6}, {"pair": "V–V", "distance_Å": 2.94, "neighbours": 2, "spins": "opposed", "J_meV": -39.7}, {"pair": "V–V", "distance_Å": 5.09, "neighbours": 1, "spins": "parallel", "J_meV": -2.3}, {"pair": "V–V", "distance_Å": 5.89, "neighbours": 2, "spins": "parallel", "J_meV": 3.0}, {"pair": "V–V", "distance_Å": 5.95, "neighbours": 1, "spins": "opposed", "J_meV": -1.7}, {"pair": "V–V", "distance_Å": 5.98, "neighbours": 1, "spins": "opposed", "J_meV": -0.7}, {"pair": "V–V", "distance_Å": 5.98, "neighbours": 2, "spins": "parallel", "J_meV": -0.2}]}, "ground_state": {"method": "r²SCAN+U", "program": "dft", "energy_above_hull_meV_per_atom": 11, "magnetic_order": "antiferromagnetic"}, "notes_on_the_results": {"notes": ["In this calculation it is an insulator, with a gap of 0.11 eV. That is judged on a k-mesh, between whose points so narrow a gap may close.", "All of one atom's couplings add up to: V +244 meV. In such a sum each counts as positive where it favours this order. The model fades them out between 7 and 14 Å, and each sum is of the faded ones, though the chief couplings are given whole. In the model, parallel spins lie 170 meV per spin above this order, with the structure held.", "In the model this order is stable against every small turn, so no spiral, canting or other order lies lower.", "In one direction its order has next to no stiffness, since its layers or chains are hardly coupled or since couplings cancel, and a lone layer or chain of such spins never quite orders. So the Monte Carlo's figure is only an estimate: the temperature at which the order spreads across the finite sample that was simulated, or across one of its layers. Whether and where the real crystal orders would depend on its anisotropy and on quantum fluctuations, which are left out.", "The magnons are from linear spin-wave theory without anisotropy. The highest magnons lie above this calculation's gap of about 0.11 eV, though the theory assumes that they lie far below the electrons' own excitations. So their bandwidth may be far too high.", "The response is on a k-mesh of 144 points, with a smearing of 0.05 eV. The DFT code warned that this smearing is too wide for a gap on that mesh, so the couplings may be far from those at 0 K. The DFT code warned that this mesh is coarse for partly filled bands, so the couplings may be far off.", "The remaining notes are on the crystal's structure and ground state.", "The crystal's relaxation began in space group Cm with 12 atoms in the primitive cell, and didn't keep that symmetry.", "Against the structure on which the magnetic orders were first compared, the lowest one's relaxation strains the crystal by up to 2.9% and shifts atoms by up to 0.11 Å."]}, "run_times": {"this_property": ["r²SCAN single point (24 atoms, 75 k-points, spin-polarised, light settings): 27 s on 16 vCPUs (Intel Xeon).", "r²SCAN single point with exchange couplings (24 atoms, 144 k-points, spin-polarised): 3.8 min on 16 vCPUs (Intel Xeon).", "UppASD, classical Heisenberg Monte Carlo temperature scan with the model's ground state and spin waves (4 spins and 414 couplings per cell, supercells of some thousands of spins): 3.3 min on 2 vCPUs (AMD EPYC).", "UppASD, classical Heisenberg Monte Carlo temperature scan with the model's ground state and spin waves, repeated with runs 16 times as long (4 spins and 414 couplings per cell, supercells of some thousands of spins): 15 min on 4 vCPUs (AMD EPYC).", "Together these used 2.2 vCPU-hours."]}}